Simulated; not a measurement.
{"material": "amorphous Si₆₀B₃₂Zr₈ oxide", "nominal_atomic_percent": {"B": 11.27, "O": 64.79, "Si": 21.13, "Zr": 2.82}, "how_its_cells_were_made": "The learned potential PET-MAD-S 1.6 cooled 6 melts of about 100 atoms (starting temperature 4300 to 4500 K) at 120 K/ps, with its pressure corrected to DFT's, to 45% of their starting temperature, and then to 300 K in a few ps. VASP, in r²SCAN+rVV10 without spin, then relaxed each glass's atoms and volume at 0 K. Springs kept the hot anions from pairing. So fast a quench leaves more disorder than a real glass has, and the composition may really crystallise or unmix.", "cells": 6, "density": {"method": "The volume that VASP's r²SCAN+rVV10 gave after the learned potential's quench.", "known_error": "It was 4% from the measured density (root mean square) in 45 oxide glasses and dense films.", "g_per_cm3": 2.32}, "thermal_conductivity": {"method": "Calculated by the harmonic theory of Allen and Feldman, in r²SCAN+rVV10 without spin, by our plane-wave PAW DFT code. That relaxed each cell's atoms again at its volume, to 0.003 eV/Å, and found its force constants by perturbation theory, at 500 eV and Γ. They were interpolated to 4×4×4 wavevectors, with the long-ranged forces of the Born charges. A mode's diffusivity sums its couplings to the others by the heat flux, and we gave that sum's delta function a Gaussian's standard deviation of 1.6 to 1.7 meV, which is four spacings of the lower half of the modes. The modes have Bose–Einstein statistics, and the structure is frozen at every temperature. Anharmonicity, the long free paths of sound waves, any electrons' heat and a film's interfaces are left out.", "known_error": "It usually reads low, and it failed its check on films. For about 55 bulk oxide glasses at room temperature, it gave a median 0.8 of the measured value, and 0.65 to 1.1 for eight in ten. About a quarter of those were measured as diffusivities, which we multiplied by our own heat capacities. For 19 oxide and nitride films the median was 0.8 too, but that range was 0.5 to 1.6, and it predicted the changes between one laboratory's films no better than assuming none. In–Zn and In–Ga–Zn oxides read 0.45 to 0.75, and no oxide of Hf or Zr could be checked. Other temperatures are nearly unchecked, and the cold values can be much lower still, as Si₃N₄'s was at 100 K.", "numerical_tests": "In tests on three to fourteen oxide cells each, other k-points, a higher cutoff or HSE06 moved the value at 300 K by under 2%. Twice the atoms moved Al₂O₃'s by 2%, and SiO₂'s by −1 ± 8%. VASP's force constants, with our own sum, agreed within 3% in two cells.", "cautions": ["Some of these results are doubtful; see the notes after them."], "at_300_k_w_per_m_k": 0.688, "its_standard_error_over_the_cells": 0.01, "by_cell_at_300_k_w_per_m_k": {"1": 0.694, "2": 0.704, "3": 0.71, "4": 0.641, "5": 0.679, "6": 0.703}, "thermal_diffusivity_at_300_k_mm2_per_s": 0.414, "by_temperature_w_per_m_k": {"100 K": 0.364, "150 K": 0.486, "200 K": 0.573, "250 K": 0.638, "300 K": 0.688, "400 K": 0.761, "500 K": 0.81, "600 K": 0.843}, "notes_on_the_results": {"cautions": ["In cell 4, some interpolated modes away from Γ are imaginary, and are left out."]}}, "minimum_thermal_conductivity": {"method": "Cahill and Pohl's formula, for comparison, with the speeds of sound from Voigt's averages of VASP's r²SCAN+rVV10 elastic constants. For those a learned potential proposed how the ions follow a strain.", "known_error": "For about 75 oxides and nitrides, the value at 300 K was a median 1.0 times the measured one, and 0.7 to 1.6 for eight in ten. Such cells' Young's moduli average about a fifth under the measured ones, so the speeds are probably a tenth low.", "longitudinal_and_transverse_speeds_km_per_s": [4.75, 2.78], "at_300_k_w_per_m_k": 0.88, "at_high_temperature_w_per_m_k": 0.97}, "thermodynamics": {"method": "Our harmonic sums over the same r²SCAN+rVV10 modes of our DFT code, at constant volume.", "known_error": "They weren't checked against measurements. They leave out anharmonicity, expansion, the glass transition and the configurational entropy.", "heat_capacity_j_per_g_k": {"100 K": 0.272, "150 K": 0.41, "200 K": 0.529, "250 K": 0.63, "300 K": 0.717, "400 K": 0.853, "500 K": 0.949, "600 K": 1.02}, "vibrational_entropy_at_300_k_j_per_k_and_mole_of_atoms": 14.6, "zero_point_energy_mev_per_atom": 109.0}, "vibrations": {"method": "Our sums over the same harmonic r²SCAN+rVV10 modes and Allen–Feldman diffusivities of our DFT code, with the cells pooled. A participation ratio is 1 where all atoms share a mode's energy equally.", "known_error": "They weren't checked against measurements. In four cells of various glasses, VASP's wavenumbers agreed within about 5 cm⁻¹ (root mean square). So small a cell describes the lowest band poorly, and overstates a localised mode's participation ratio.", "columns": ["per cent of the modes", "their mean diffusivity in mm²/s", "per cent of the conductivity at 300 K", "their mean participation ratio at Γ", "per cent of the infrared intensity at Γ, by the Born charges of every cell"], "by_wavenumber_per_cm": {"0 to 100": [7.7, 0.739, 23.7, 0.42, 0.1], "100 to 200": [11.3, 0.587, 26.7, 0.43, 0.3], "200 to 300": [10.7, 0.429, 17.1, 0.42, 1.0], "300 to 400": [11.3, 0.348, 13.0, 0.43, 2.9], "400 to 500": [9.6, 0.286, 8.0, 0.41, 6.6], "500 to 600": [6.5, 0.214, 3.4, 0.32, 3.8], "600 to 700": [7.1, 0.193, 2.7, 0.25, 3.7], "700 to 800": [5.6, 0.251, 2.2, 0.29, 3.0], "800 to 900": [5.0, 0.134, 0.8, 0.19, 6.1], "900 to 1000": [5.4, 0.114, 0.6, 0.16, 12.3], "1000 to 1100": [5.8, 0.172, 0.7, 0.16, 20.8], "1100 to 1200": [5.8, 0.216, 0.7, 0.15, 11.4], "1200 to 1300": [2.2, 0.092, 0.1, 0.07, 5.3], "1300 to 1400": [3.2, 0.215, 0.2, 0.09, 12.6], "1400 to 1500": [2.3, 0.338, 0.2, 0.09, 9.0], "1500 to 1600": [0.3, 0.102, 0.0, 0.04, 0.6], "1600 to 1700": [0.2, 0.015, 0.0, 0.02, 0.3]}}, "dielectric_response": {"method": "Perturbation theory in r²SCAN+rVV10 by our DFT code, on a shifted 2×2×2 mesh, with the ions' part from the harmonic modes at Γ. One soft mode can dominate that part in a cell, so these are medians over every cell.", "known_error": "These weren't themselves checked against measurements. In 356 oxide cells both constants were a median 2% above those of a method in VASP, whose static constant erred by about 25% against measured oxides. That one was 1.6 to 1.8 times too high for five of nine films with much La or Zr, and only 0.4 to 0.6 of the four highest measured constants, those of Nb₂O₅, SrTa₂O₆, LaLuO₃ and a bismuth borate.", "electronic_dielectric_constant": 2.26, "static_dielectric_constant": 4.22, "mean_born_charges_e": {"B": 2.27, "O": -1.65, "Si": 3.29, "Zr": 4.13}}, "run_times": ["r²SCAN+rVV10 relaxation, perturbation theory with a field and Allen–Feldman sums in our DFT code, 6 runs (97 to 102 atoms): 401 to 563 s each on 16 vCPUs (AMD EPYC)."]}